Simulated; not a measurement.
{"formula": "SiO2", "space_group": "Cc", "property": "point defect", "of": {"defect": "P on Si's site", "site": ["Si", "4a", 0, 0.1262, 0]}, "method": {"name": "r²SCAN supercell at one k-point, searched from several starting structures in PBEsol, corrected for its size, and set against HSE06's band edges", "program": "VASP 6.6.1, with our DFT code for the band edges and the permittivity, and pydefect 0.10.1 for the correction"}, "notes": ["Only the nearest neighbours are listed, so longer bonds may be left out.", "The remaining notes are on the crystal's structure and ground state.", "The gap in r²SCAN is typically 20 to 30% too narrow, by our tests."], "caution": "Some of these results are doubtful; see the notes after them.", "structure": {"cell": {"a": 5.053, "b": 8.613, "c": 8.282, "beta": 91.94}, "sites": [["Si", "4a", 0, 0.1262, 0], ["Si", "4a", 0.0026, 0.2096, 0.6257], ["O", "4a", 0.2995, 0.1562, 0.0661], ["O", "4a", 0.301, 0.2705, 0.6041], ["O", "4a", 0.4402, 0.4433, 0.0183], ["O", "4a", 0.4624, 0.328, 0.313]], "relaxed_in": "r²SCAN", "starting_structure": "a calculated one from the Materials Project"}, "values": {"stable_charges": null, "transition_levels": null, "formation_energy_with_fermi_level_at_valence_band_top_eV": null, "formation_energy_with_fermi_level_in_mid_gap_eV": null}, "ground_state": {"method": "r²SCAN", "program": "our DFT code", "energy_above_hull_meV_per_atom": 8, "magnetic_order": "none"}, "notes_on_the_results": {"notes": ["Charges from +1 to −1 were calculated, in a supercell of 48 atoms whose images lie 9.6 Å apart. There, at one mean-value k-point, away from Γ, VASP relaxed 13 defect structures with PBEsol, and then, with r²SCAN, the best at each charge that the defect held. A relaxation stops, often at its first step in the second functional, once it is predicted to gain under 4 meV more in the first or 8 meV in the second, and that gain is counted. One that runs out of steps may have up to 50 meV left. The size correction (after Kumagai and Oba) uses a static permittivity of 3.7 to 3.9 by axis. Of two sites it is on the one that is lowest at a charge of +1, by 0.05 eV in PBEsol. Its other charges were started only there, and on another site its levels may differ.", "The band edges are HSE06's, by our DFT code, 7.5 eV apart. Aligned by the mean electrostatic potential, HSE06's valence-band top lies 0.88 eV below r²SCAN's, and its conduction-band bottom 0.27 eV above r²SCAN's, whose gap is 6.35 eV with the supercell's settings. Unless it is said below, a deep level stays put while those edges move, so its depth changes by that edge's shift.", "The defect's levels aren't settled, since at a charge of −1 the whole cell rearranged. Started from the same rearrangement, the perfect supercell gains nothing that matters in PBEsol, so the rearrangement is the defect's own, and reaches too far for this cell.", "The study goes on without counting those runs of the defect, so none of the numbers below is settled. As the Fermi level rises through the gap, the defect's charge goes from +1 to −1. (+1/−1) lies 5.86 eV above the valence-band top and 1.63 eV below the conduction-band bottom. It takes more than one electron at once (negative U), and there the charge 0 lies 0.31 eV higher. A missing state could only deepen the donor level.", "At a charge of +1, it has 4 O at 1.52 Å, where Si had 4 O at 1.61 Å. At a charge of −1, it has 3 O at 1.61 Å, where Si had 4 O at 1.61 Å (of which 1 O is now 3.34 Å away), and lies 1.4 Å off the site.", "Formation energy, not settled: 0.26 eV with the Fermi level in mid-gap (−3.49 eV at the valence-band top and 0.74 eV at the conduction-band bottom), under the conditions of growth that favour the defect most, with chemical potentials, counted from the elements at 0 K, of 0.00 eV for P and −2.57 eV for Si, in equilibrium with elemental P and solid Si₅O(PO₄)₆ from the Materials Project. Where the energy is below zero, the defect would form until it had moved the Fermi level.", "At a charge of −1 the defect can capture a hole from the valence-band top, which frees 5.55 eV. Its luminescence isn't settled, since its levels aren't, so these numbers are only for information. The atoms then rearrange, by 11.5 amu^½ Å in mass-weighted distance, and give 2.64 eV to phonons, so the emission peaks at 2.92 eV. Of that relaxation, 0.43 eV is the correction for the cell's size, mostly for the ions' polarisation beyond it. The motion and its forces are only those within the cell. An atom moves by 1.5 Å or more, so that distance is too long if a like site lies nearer. By the forces that set off that motion, the phonons' mean energy is 48 meV, and so the Huang–Rhys factor is 55. That makes the band 0.84 eV wide at half its height in the cold, and 0.98 eV at 300 K. The two states' parabolas cross 0.80 eV up, which is the classical barrier to capture without light. Any error in HSE06's gap passes into these energies. This capture is at the level (0/−1), 5.55 eV above the valence-band top and 1.94 eV below the conduction-band bottom. That isn't among the levels above, since the state at a charge of 0 misses being stable by 0.31 eV where it comes nearest. In that state, with one unpaired electron and 92% of the atoms' spin on one P and two O, it has 4 O at 1.58 to 1.68 Å, where Si had 4 O at 1.61 Å.", "At a charge of −1 at least one starting structure didn't settle, or rearranged the whole cell, and is left out.", "These further numbers aren't settled. Another state at a charge of −1 isn't counted, since the whole cell rearranged. If it is counted, then by r²SCAN's own states, at +1, 0 and −1, the uncounted state at a charge of −1 misses being stable by 0.18 eV.", "The remaining notes are on the crystal's structure and ground state.", "The crystal lies 8 meV per atom above another structure of this formula, a measured one (COD 9005017) in space group P3_221."], "on_the_method": {"known_error": "Twenty donors' levels were 0.15 eV from measured ones on average, but the seven deeper than 0.1 eV were 0.4 off and the worst 1.4; formation energies were 0.5 eV off for Schottky and Frenkel pairs, nearly all in halides, and a like calculation of neutral oxygen vacancies was 0.8 eV off."}}, "run_times": {"this_property": ["Our DFT code, r²SCAN single point (12 atoms, 48 k-points): 7 s on 4 vCPUs (AMD EPYC).", "Our DFT code, HSE06 single point with band energies (12 atoms, 30 k-points, bands at 1 k-point): 33 s on 16 vCPUs (AMD EPYC).", "Our DFT code, r²SCAN single point with band energies (12 atoms, 108 k-points, bands at 4 k-points): 13 s on 4 vCPUs (AMD EPYC).", "Our DFT code, r²SCAN DFPT Γ-point phonons, permittivity and Born charges with their ground state (12 atoms, 48 k-points, further k-points of its own for the field's response): 19 s on 16 vCPUs (AMD EPYC).", "pydefect, finite-size charge corrections, 14 runs: 2 to 3 s each on 4 vCPUs, summing to 35 s.", "Its runs, timed or not, include those on the perfect crystal, and any on an element, but not those behind its hull of competing phases."]}}